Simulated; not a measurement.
{"formula": "TlMnBr3", "space_group": "Pnma", "property": "refractive index and optical absorption", "method": {"name": "r²SCAN+U+rVV10 by independent particles, moved to HSE06's gap, without excitons, local fields, phonons or spin–orbit coupling", "program": "dft", "known_error": "We have no test on magnets, and in our tests on 54 other crystals with direct gaps over 1.2 eV, it missed the refractive index measured below the gap by 3% on average."}, "notes": ["In a magnet one shift for all transitions is crude, and those within an ion's own shell, which colour many such crystals, are missing. If p, d or f levels of Tl form a band edge, spin–orbit coupling mixes them, which can brighten a weak or forbidden transition, though not one that parity forbids, and can shrink the spread between polarisations.", "Spin–orbit coupling, which is left out, narrows the band gap by an estimated 0.32 eV, and may move the onsets by as much. A solar cell's efficiency could be far from this one.", "The onsets share the error of HSE06's gap. In our tests on 44 magnetic insulators of 3d metals, HSE06 missed the measured gap, mostly an edge of absorption, by 0.7 eV on average, and was usually too wide.", "Coordinates of k are in the reciprocal axes of the conventional cell.", "The remaining notes are on the crystal's structure and ground state.", "In our tests on five chlorides and bromides, the gap in r²SCAN with a U was up to 1.5 eV too narrow.", "With spin–orbit coupling a gap in r²SCAN+U+rVV10 is usually too narrow, so it needn't be nearer the real one than the gap without.", "r²SCAN+U+rVV10 can choose the wrong magnetic order, or give one to a crystal that really has none."], "values": {"refractive_index_at_long_wavelengths": 2.12, "electronic_permittivity": 4.51, "refractive_index_at_589_nm": 2.2, "refractive_index_at_589_nm_by_polarisation": {"along a": 2.21, "along b": 2.2, "along c": 2.2}, "birefringence_at_long_wavelengths": 0.01, "birefringence_at_589_nm": 0.011, "abbe_number": 20, "onset_of_direct_absorption_at_1_per_μm_eV": 3.9, "onset_above_band_gap_eV": 0.58, "onset_of_direct_absorption_at_10_per_μm_eV": 4.63, "direct_absorption_at_589_nm_per_μm": 0, "efficiency_of_an_ideal_solar_cell_0.5_μm_thick_by_direct_absorption_percent": 0.1}, "structure": {"cell": {"a": 9.318, "b": 3.995, "c": 15.209}, "sites": [["Tl", "4c", 0.0609, 0.25, 0.1751], ["Mn", "4c", 0.3372, 0.25, 0.9437], ["Br", "4c", 0.2182, 0.25, 0.7892], ["Br", "4c", 0.3296, 0.25, 0.5041], ["Br", "4c", 0.4752, 0.25, 0.103]], "relaxed_in": "r²SCAN+U+rVV10 (U = 1.7 eV on Mn)", "starting_structure": "a calculated one from the Open Quantum Materials Database"}, "ground_state": {"method": "r²SCAN+U+rVV10", "program": "dft", "energy_above_hull_meV_per_atom": 0, "magnetic_order": "antiferromagnetic"}, "notes_on_the_results": {"notes": ["Every transition is moved up by 0.54 eV, which makes the least direct gap 3.88 eV, as in HSE06. The band gap in HSE06 is 3.32 eV, and without phonons nothing is absorbed between the two.", "The transition across r²SCAN+U+rVV10's least direct gap, at a point near k = (0, 0.46, 0), is weak: its Kane energy 2|p|²/m is 0.43 eV, as a mean over polarisations (0.00 along a, 1.3 along b and 0.00 along c). The first transition at that point whose mean Kane energy is 1 eV or more lies 0.45 eV higher.", "Some polarisation reaches 1 per μm at 3.88 eV, and at 4.05 eV all of them do, a spread of 0.17 eV. By axis, it is first reached at 4.04 eV along a, 3.88 eV along b and 4.05 eV along c.", "Up to 11 eV, the mean ε₂, smoothed by 0.1 eV, has a peak of 7.5 at 6.2 eV."]}, "run_times": {"this_property": ["HSE06 single point with band energies (20 atoms, 24 k-points, bands at 6 k-points, spin-polarised): 77 s on 32 vCPUs (Intel Xeon).", "PBEsol+U single point (20 atoms, 6 k-points, spin-polarised): 14 s on 4 vCPUs (Intel Xeon).", "HSE06 single point (20 atoms, 24 k-points, spin-polarised): 47 s on 32 vCPUs (Intel Xeon).", "r²SCAN+U+rVV10 single point with independent-particle optics (20 atoms, 72 k-points, 219 bands, k·p interpolation between the k-points, spin-polarised): 2.5 min on 16 vCPUs (Intel Xeon).", "r²SCAN+U+rVV10 single point with independent-particle optics (20 atoms, 72 k-points, 1 k-point for the optics, 63 empty bands, spin-polarised): 1.9 min on 16 vCPUs (Intel Xeon).", "Together these used 2.3 vCPU-hours."]}}